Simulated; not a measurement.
{"film": "amorphous In–Ga–Zn oxide (In:Ga:Zn = 4:1:1)", "defect": "two H in an oxygen vacancy", "method": "Plane-wave PAW DFT in VASP 6.6.1, with the potentials In_d, Ga_d_GW, Zn, O and H, at 450 eV, in a periodic amorphous cell of about 72 metal atoms, made self-consistent at the one k-point (¼, ¼, ¼). Each run begins with a rough one in PBEsol, which in a charged cell gives a BRMIX warning, as it starts from neutral atoms. Every run is a single point at a structure that r²SCAN relaxed in our DFT code, in a cell that a learned potential had quenched. A defect's structure is a minimum from a search about one site. It needn't be the lowest there, nor its charge the stable one. The cell has one defect for about 100 O, and a uniform background cancels any charge. Its O are matched to the perfect film's by the least movement, which also names any vacant site, and a distance from the defect is from the nearest of that site and its H. r²SCAN and LAK are meta-GGAs, and HSE06 is a screened hybrid. A shift is a core electron's binding energy, as XPS sees it, less its element's mean in the perfect cell. An initial-state shift has no hole, and is that of the depth of r²SCAN's 1s level, for the metals too. A shift with the hole comes from the cost in total energy of taking an electron from one atom's O 1s, In 3d, Ga 2p or Zn 2p shell and out of the cell, while the valence electrons relax, without spin, and the atoms and the other core electrons are held. That cost less the 1s level's depth is set against its mean over eight O, or two atoms of that metal, drawn at random from the perfect cell, and the difference is added to the initial-state shift. A defect's cell is aligned with the perfect one on the levels of the half of the atoms that lie furthest from the defect. The atoms described are any hydroxyl's O, the nearest metal to any H on metal and, where electrons are trapped, the nearby metal or pair of metals whose spheres gain most s electrons in r²SCAN. Beside an H, those must also match the metals that hold the electrons in our DFT code. If that leaves no O or no metal, the most changed one is added, which is that within 4 Å whose 1s level the defect moves most, up or down. In, Ga and Zn count as bonded to O within 2.65, 2.35 and 2.5 Å, and to H within 2.45, 2.2 and 2.25, and H to O within 1.3.", "film's_making": "The film is modelled by 7 cubic, periodic and stoichiometric cells of 174 atoms, with no surface and no hydrogen of their own. A learned potential cooled each from a melt, at 10 K/ps from 1,900 to 700 K, at no pressure. 1 more of this film's cells was dropped for beginning to crystallise. r²SCAN relaxed the cells to zero pressure, though a cube keeps a shear stress of about 1 GPa, and aged them: it put a vacancy (neutral, and +2) or a proton at each O, or a hydride beside each metal atom, relaxed, undid that and relaxed again, and kept any form that was over 0.04 eV lower with no O–O or metal–metal bond. A wider search can still find lower ones. A sputtered or ALD film isn't made so, and its structure may differ.", "known_errors": "An initial-state shift can have the wrong sign beside a defect: in our first 450 or so defects, r²SCAN's hole added 0.4 to 1.0 eV at a hydroxyl, and took 0.3 to 1.0 eV from a metal with trapped electrons, 0.2 ± 0.1 from a hydride's metal and 0.1 ± 0.2 from an O beside a vacancy. Beside a charged defect that was alone, with no free carriers, the shifts would be roughly 0.2 eV higher for each positive charge and lower for each negative one, which can be 100% of them, and that isn't added. The few drawn atoms leave the zero of the shifts with a hole unsure by about 0.04 eV, or 8% of a shift of 0.5 eV. In five defects' cells, a cutoff of 600 eV or four k-points moved r²SCAN's shifts by at most 0.01 eV, or 2% of their mean size. Between gases, such shifts were within about 5% of those of PySCF with all electrons, though each metal had only two or three gases. No larger cell was tried, and no second code has repeated a film.", "lab_check": "Against hydroxyls' measured O 1s shifts in eight crystalline hydroxides and oxyhydroxides, r²SCAN's were 14% (0.16 eV) off on average, mostly too small, which passes our bar of 25%. LAK's and HSE06's were 12% off. In amorphous InGaZnO₄, ZnGa₂O₄ and ZnAl₂O₄, seven separations of O 1s from a metal's line, less the same in that metal's own oxide, were 92% (0.23 eV) off in r²SCAN, which misses that bar, though the sources themselves scatter by 0.1 to 0.3 eV. The shifts of metal–metal bonds in GaSe and InSe had the right sign and were 33% too small, but are too few for a test. No shift at a vacancy or a hydride was checked.", "series": "XPS shifts: pairs of H in oxygen vacancies in amorphous In–Ga–Zn oxide (In:Ga:Zn = 4:1:1)", "cell": {"name": "cell 5, site 103", "atoms_with_no_defect": "In48 Ga12 Zn12 O102", "side_Å": 13.17, "film's_density_g/cm³": 6.37}, "charge": "0", "hydrogen_is": "two H on metals", "metals_about_the_vacant_site_in_the_perfect_film": "In3", "atoms_within_4_Å_of_the_defect_or_described_below,_by_their_numbers_in_this_cell,_xyz_in_Å": "the vacant site: 0.55 -0.37 -0.46; H 173: 0.00 0.00 0.00; H 174: 1.25 -0.17 -1.76; In 1: 0.75 -1.84 -2.11; In 22: -0.99 -1.24 0.81; In 47: 0.98 1.58 -0.98; Zn 71: 3.15 -0.10 -3.06; O 111: 3.09 -1.58 -1.75; O 87: 2.21 1.76 -2.75; O 92: 2.41 1.20 0.48; O 100: -0.14 -2.93 -0.46; O 102: -1.48 0.41 2.18; O 93: -0.59 1.63 -2.50; O 165: -2.67 -0.19 -0.28; O 158: -0.96 -1.15 -2.97; O 144: 1.83 -0.44 -4.49; In 29: 3.45 -0.59 0.06; O 120: -0.41 2.86 -0.02; In 41: 0.53 1.19 -4.23; In 45: -2.10 1.96 0.87; In 5: -2.27 0.36 -2.29; O 140: 0.11 -2.17 2.41; O 160: 2.76 -2.29 1.13; O 94: 1.50 -3.38 -3.19; In 0: 1.12 -3.64 1.18; O 74: 4.85 0.72 -0.97; O 139: -2.58 -2.30 1.76; Zn 65: 2.40 2.51 1.85; O 116: -2.99 2.27 -1.32", "atoms": [{"line": "O 1s of atom 111", "is": "the most changed O within 4 Å", "neighbours_(and_how_many_O_each_metal_has)": "Zn at 1.97 Å (4 O), In at 2.10 Å (5 O), In at 2.10 Å (5 O), In at 2.38 Å (4 O)", "from_the_defect_Å": 2.32, "in_the_perfect_film": "Zn at 1.94 Å (4 O), In at 2.12 Å (5 O), In at 2.16 Å (5 O), In at 2.22 Å (5 O)", "moved_from_there_Å": 0.25, "initial-state_shift_in_r²SCAN_eV": 0.35, "of_which_the_change_from_the_perfect_film_eV": -0.26, "shift_with_the_hole_eV": {"r²SCAN": 0.29, "LAK": 0.27, "HSE06": 0.28}}, {"line": "In 3d of atom 22", "is": "the nearest metal to an H on metal", "neighbours": "O at 2.13, 2.16, 2.20, 2.25 and 2.28 Å; H at 1.78 Å; nearest metal In at 3.21 Å", "from_the_defect_Å": 1.78, "in_the_perfect_film": "O at 2.11, 2.16, 2.17, 2.17, 2.23 and 2.27 Å; nearest metal In at 3.19 Å", "moved_from_there_Å": 0.08, "initial-state_shift_in_r²SCAN_eV": 0.03, "of_which_the_change_from_the_perfect_film_eV": 0.08, "shift_with_the_hole_eV": {"r²SCAN": -0.13, "LAK": -0.12, "HSE06": -0.13}}, {"line": "In 3d of atom 1", "is": "the nearest metal to an H on metal", "neighbours": "O at 2.02, 2.04, 2.16 and 2.38 Å; H at 1.78 Å; nearest metal Zn at 3.11 Å", "from_the_defect_Å": 1.78, "in_the_perfect_film": "O at 2.04, 2.05, 2.11, 2.17 and 2.22 Å; nearest metal In at 3.21 Å", "moved_from_there_Å": 0.16, "initial-state_shift_in_r²SCAN_eV": 0.07, "of_which_the_change_from_the_perfect_film_eV": 0.21, "shift_with_the_hole_eV": {"r²SCAN": -0.11, "LAK": -0.14, "HSE06": -0.1}}], "other_atoms_within_4_Å": {"columns": "the atom (and its neighbours), its distance from the defect in Å, its initial-state shift in r²SCAN, and the change in that from the perfect film, in eV", "rows": ["In 47 (4 O and 2 H, was 5 O) 1.93 0.35 0.32", "Zn 71 (4 O) 2.31 0.22 0.09", "O 87 (In3Zn) 2.37 0.04 -0.12", "O 92 (In2Zn) 2.61 0.15 0.16", "O 100 (In3Zn) 2.65 0.62 0.21", "O 102 (In4) 2.66 -0.05 -0.20", "O 93 (In4) 2.68 0.13 0.08", "O 165 (In3Ga) 2.69 0.39 -0.12", "O 158 (In3) 2.70 -0.42 -0.24", "O 144 (InGaZn) 2.80 0.21 0.08", "In 29 (5 O) 2.89 0.36 -0.09", "O 120 (In3Zn) 2.89 0.28 -0.01", "In 41 (5 O) 2.91 0.10 0.04", "In 45 (6 O) 3.00 0.30 -0.01", "In 5 (5 O) 3.24 0.28 -0.05", "O 140 (In4) 3.25 -0.11 0.02", "O 160 (In2Ga) 3.33 -0.05 0.04", "O 94 (In2Ga) 3.52 -0.22 0.01", "In 0 (5 O) 3.70 0.23 0.04", "O 74 (In2Ga) 3.80 -0.03 0.14", "O 139 (In4) 3.88 0.14 0.04", "Zn 65 (4 O) 3.93 -0.15 0.15", "O 116 (In4) 3.97 0.44 -0.04"]}, "initial-state_shifts_in_r²SCAN_of_the_cell's_101_O": {"mean_change_from_the_perfect_film_of_the_16_within_4_Å_eV": -0.01, "greatest_eV": {"here": 0.85, "at_the_same_sites_in_the_perfect_film": 0.86}, "number_over_+0.8_eV": {"here": 1, "at_the_same_sites_in_the_perfect_film": 1}}, "mean_seconds_for_one_hole_on_16_vCPUs,_with_the_last_two_starting_from_r²SCAN's_orbitals": {"the start in PBEsol": 235, "r²SCAN": 415, "LAK": 524, "HSE06": 2689}, "run_times": ["r²SCAN ground state, with core levels and field gradients, in VASP, 2 runs (174 to 175 atoms): 583 to 772 s each on 16 vCPUs (AMD EPYC, Intel Xeon).", "single points with a core hole in r²SCAN, then LAK, then HSE06, in VASP, 3 runs (175 atoms): 3,696 to 4,168 s each on 16 vCPUs (AMD EPYC).", "LAK ground state, with core levels and field gradients, in VASP (175 atoms): 705 s on 16 vCPUs (Intel Xeon).", "HSE06 ground state, with core levels and field gradients, in VASP (175 atoms): 3,751 s on 16 vCPUs (AMD EPYC)."]}